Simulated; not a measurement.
{"formula": "Ce2NbWN6", "space_group": "P2_1/c", "property": "orbital make-up of the electronic states", "method": {"name": "r²SCAN, with Löwdin's projections of the states", "program": "our DFT code", "known_error": "In our tests on 61 crystals, our DFT code and VASP agreed within 0.05 eV on a centre and 1 point on a share nine times in ten, but another choice of orbitals often changes a share by 10 to 60% of itself, and typically moves a centre by 0.1 eV, or by 0.3 for an early metal's d and 0.7 for a metal's p."}, "notes": ["Our DFT code projects the states on free atoms' orbitals, made orthogonal by Löwdin's method, and our own script averages over energy, so counts and shares are approximate.", "A shell's centre is the mean energy of the middle 80% of its filled states, over all its element's atoms, and its marks are the means around their 10% and 90% points. Its count includes its share of the bonds, so a formally empty shell has one too.", "What a shell has below the lowest energy that is counted, as in the 2s bands of N, O and F, is left out, so its count can be short.", "Energies are from the Fermi level, and states are counted down to −12 eV. A shell may have gaps between its marks, so its centre is a mean and needn't be a level. Weight in a distant band can pull a mark far out, and the centre too.", "Densities of states are of both spins, and are converged to about 5%, except beside narrow peaks and in dips. Those at the Fermi level are averaged over about 0.1 eV, so beside a steep edge they take in its tail.", "The rest of the states lies in shells that aren't named, such as most elements' outer s, or in no orbital, as between the atoms. Most metals' empty p shells aren't projected on, so their neighbours' counts and shares take in part of that weight.", "The d shell of Ce is wide enough to take in part of the neighbours' states, so its weight in the filled states and at the Fermi level can be too high.", "These states are calculated without spin–orbit coupling, which would split Ce 4f and W 5d.", "The remaining notes are on the crystal's structure and ground state.", "r²SCAN leaves the 4f electron of trivalent Ce at the Fermi level, which can make an insulator a metal. A partly filled 4f shell has several states in r²SCAN, and a calculation can end in one that is up to 0.1 eV per atom above the lowest."], "structure": {"cell": {"a": 5.552, "b": 5.66, "c": 9.655, "beta": 125.05}, "sites": [["Ce", "4e", 0.2555, 0.0499, 0.7497], ["Nb", "2a", 0, 0, 0], ["W", "2d", 0.5, 0, 0.5], ["N", "4e", 0.1648, 0.0239, 0.2537], ["N", "4e", 0.2486, 0.6949, 0.046], ["N", "4e", 0.3526, 0.2027, 0.0468]], "relaxed_in": "r²SCAN", "starting_structure": "a calculated one from the Alexandria database"}, "values": {"filled_shells": {"Ce 5d": {"electrons_per_atom": 1.5, "centre_eV": -4.18, "lower_mark_eV": -6.0, "upper_mark_eV": -2.1}, "Ce 4f": {"electrons_per_atom": 1.0, "centre_eV": -1.94, "lower_mark_eV": -4.1, "upper_mark_eV": -0.1}, "Nb 4d": {"electrons_per_atom": 2.8, "centre_eV": -4.5, "lower_mark_eV": -6.3, "upper_mark_eV": -1.7}, "W 5d": {"electrons_per_atom": 3.4, "centre_eV": -5.04, "lower_mark_eV": -6.3, "upper_mark_eV": -2.0}, "N 2p": {"electrons_per_atom": 4.0, "centre_eV": -3.71, "lower_mark_eV": -6.0, "upper_mark_eV": -1.7}}, "states_at_the_fermi_level_per_eV_per_atom": 0.43, "mean_states_per_eV_per_atom_in_ranges_from_the_fermi_level": {"−1.5 to 0 eV": 0.16, "−0.3 to 0 eV": 0.25, "0 to 0.3 eV": 1.5, "0 to 1.5 eV": 1.94}, "shares_at_the_fermi_level_percent": {"Ce 4f": 67, "W 5d": 12, "Nb 4d": 10, "N 2p": 8, "Ce 5d": 2, "the rest": 1}, "states_at_the_fermi_level_per_eV_per_atom_of_its_element": {"Ce 5d": 0.049, "Ce 4f": 1.44, "Nb 4d": 0.41, "W 5d": 0.5, "N 2p": 0.058}}, "ground_state": {"method": "r²SCAN", "program": "our DFT code", "energy_above_hull_meV_per_atom": 26, "magnetic_order": "none"}, "notes_on_the_results": {"notes": ["Within 1.5 eV of the Fermi level the density of states, per eV and atom and averaged over about 0.1 eV, is highest (4.78) at +0.40 eV. It stays above half of that from +0.23 to +0.72 eV. Unaveraged, it is under 0.002, as in a gap or a very light band, from about −1.03 to −0.68 eV."]}, "run_times": {"this_property": ["Our DFT code, r²SCAN single point with density of states (20 atoms, 245 k-points, 1,296-point k-mesh for the density of states): 2.6 min on 16 vCPUs (Intel Xeon)."]}}